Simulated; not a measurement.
{"formula": "Ti2Ir2In", "space_group": "P4/mbm", "property": "optical response and colour of a metal", "method": {"name": "r²SCAN", "program": "dft", "known_error": "In our tests on 21 metals, its reflectance near 633 nm missed the measured one by 4 percentage points in the median, but by 19 to 28 in copper, TiN and AuAl₂, and in an earlier test by 38 in VN."}, "notes": ["The spectrum is that of independent particles, without local fields or spin–orbit coupling. The free electrons' damping isn't calculated, but taken as 0.1 eV. The transitions between bands are smeared by 0.1 eV, and their lifetimes, which would smooth peaks and dips, are left out.", "A reflectance is a flat surface's at normal incidence, and the colour is that of its mirror reflection in daylight. They and ε are means over polarisations. The film is free-standing and has that mean ε, and the sunlight is AM1.5G. The sphere is far smaller than the wavelength, and a value for a range is a mean over photon energy.", "The lowest plasmon is taken as the first energy at which ε₁ rises through zero with an ε₂ under 2, or under 5 if that zero is sharp. The strongest peak of energy loss can lie far higher. Over 8 eV ε₁ often grazes zero, so the plasmon can be many eV wide, and another zero could have counted. Its energy hasn't been tested against measurement."], "structure": {"cell": {"a": 7.479, "c": 2.957}, "sites": [["Ti", "4g", 0.1589, 0.6589, 0], ["Ir", "4h", 0.3658, 0.8658, 0.5], ["In", "2b", 0, 0, 0.5]], "relaxed_in": "r²SCAN", "starting_structure": "a calculated one from the Alexandria database"}, "values": {"unscreened_plasma_energy_of_free_electrons_eV": 3.78, "least_unscreened_plasma_energy_over_polarisations_eV": 3.3, "polarisation_of_plasmon_and_onset": "across c", "lowest_plasmon_eV": 13.0, "interband_onset_eV": null, "reflectance_percent": {"450 nm": 55, "550 nm": 58, "633 nm": 57, "650 nm": 56}, "permittivity_at_633_nm": {"ε1": 9.5, "ε2": 32}, "interband_ε2": {"0.5 eV": 49, "0.75 eV": 41, "1 eV": 32, "1.25 eV": 25, "1.5 eV": 23, "2 eV": 31, "3 eV": 20, "5 eV": 13}, "colour_CIELAB": {"L*": 80, "a*": -2, "b*": 3, "C*": 3}, "sunlight_absorbed_by_an_opaque_piece_percent": 43, "daylight_through_a_10_nm_film_percent": 14, "width_of_hyperbolic_range_eV": 0.0, "absorption_of_a_small_sphere_in_water_um2_per_um3": {"400 to 700 nm": 10, "700 to 1350 nm": 4.0}, "mean_interband_ε2_from_800_to_2500_nm": 33}, "ground_state": {"method": "r²SCAN", "program": "dft", "energy_above_hull_meV_per_atom": 28, "magnetic_order": "none"}, "notes_on_the_results": {"notes": ["The free electrons' plasma energy is 3.78 eV (4.0 across c and 3.3 along c). The plasmon is given for light polarised across c, where the crystal conducts best. That polarisation's ε₁ first rises through zero at 0.65 eV, but with an ε₂ of 49 that is too damped to count as a plasmon. The lowest zero that is sharp, or has little loss, is the plasmon at 13.00 eV.", "Up to 8 eV, the mean ε₂ of the transitions between bands has a local peak of 31 at 2.0 eV. For light polarised across c, the ε₂ of the transitions between bands is already over 1 at 0.3 eV, the lowest energy that is looked at, so no onset is given. A clear window, in which it stays under 1 just above the plasmon, is looked for only where the plasmon lies under 5 eV.", "At 633 nm, depending on the polarisation, it reflects 54% across c and 63% along c, a contrast of 9 points.", "The absorption of a small sphere of it in water has no strong, clear peak between 0.5 and 5 eV, but rises to 40 μm² per μm³ by 5 eV. The sphere's plasmon needs ε₁ near −3.5 and a small ε₂.", "From 2.21 eV to 2.95 eV, ε₁ is negative for one polarisation and positive for another, and that is the widest of several such stretches. But to count as hyperbolic it has to be larger in size than ε₂ in both, and no such range is 0.05 eV wide. Within that stretch it comes nearest at 2.39 eV, where ε is 4.1 + 25i across c and −4.6 + 29i along c."]}, "run_times": {"this_property": ["r²SCAN single point with independent-particle optics (10 atoms, 320 k-points, 160-point k-mesh for the optics, 162 bands, k·p interpolation between the k-points): 81 s on 4 vCPUs (AMD EPYC)."]}}